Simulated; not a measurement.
{"formula": "SrPd4F12", "space_group": "Im-3", "property": "Bader charges", "method": {"name": "r²SCAN, with Bader's analysis of the density", "program": "our DFT code", "known_error": "In our tests on over 100 crystals, our DFT code's and VASP's mean charges of an element differed by 0.01 e in the median, and by about 0.3 e at most, in perchlorates, where our DFT code's match a calculation with all the electrons."}, "notes": ["Sites are numbered by element in the order of the structure's list, and are given only where an element's atoms differ by 0.05 e or more.", "A range is over the atoms of one site, which the magnetic order or its distortion makes unlike.", "A Bader charge is not an oxidation state: in a salt it's usually smaller, and in an alloy it also counts how the atoms share the space.", "Our own script averages the atoms' charges, and gives any maximum of the density on a bond between two like atoms of a non-metal or metalloid to those atoms.", "Electrons between the atoms, as in an electride, count as an atom's unless the density has a maximum there.", "The remaining notes are on the crystal's structure and ground state.", "Without a U, r²SCAN can turn an insulating oxide or halide with moments into a metal.", "r²SCAN can give a metal moments that are too large, or that the real one lacks, and can choose the wrong order."], "caution": "The crystal's structure or ground state is in some doubt; see the notes after the results.", "structure": {"cell": {"a": 8.073}, "sites": [["Sr", "2a", 0, 0, 0], ["Pd", "8c", 0.25, 0.25, 0.25], ["F", "24g", 0, 0.1927, 0.2678]], "relaxed_in": "r²SCAN", "starting_structure": "a calculated one from the Alexandria database"}, "values": {"mean_charges_e": {"Sr": 1.74, "Pd": 1.49, "F": -0.64}, "charges_of_unlike_sites_e": {"F": {"from": -0.66, "to": -0.61}}, "mean_basin_volumes_Å3": {"Sr": 15.3, "Pd": 13.8, "F": 14.2}}, "ground_state": {"method": "r²SCAN", "program": "our DFT code", "energy_above_hull_meV_per_atom": 55, "magnetic_order": "antiferromagnetic"}, "notes_on_the_results": {"notes": ["The basins leave out 8% of the cell, where the density is under 0.001 electrons per bohr³.", "The remaining notes are on the crystal's structure and ground state.", "In its magnetic order, a distortion strains the crystal by up to 2.8% and shifts atoms by up to 0.08 Å, which is averaged out in the structure that is given."]}, "run_times": {"this_property": ["Our DFT code, r²SCAN single point with Bader charges (17 atoms, 7×7×7 k-mesh, spin-polarised): 69 s on 16 vCPUs (AMD EPYC)."]}}